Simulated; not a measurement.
{"series": "Responses to fields and strains: GaN with 9 X on cation sites and 3 cation vacancies, in a cell of 48 formula units, stress-free", "what_changes": "the element X", "about": "These values are gathered from the members' own records, and the series may have further members that aren't given here. A pair of members is compared in the methods that have both. The methods disagree on it if two put it in opposite orders, each by more than any stated margin, and it's otherwise too close to tell if one is within that margin. Signs are counted likewise. A percentage is null where the mean size is within the margin. Agreement between methods doesn't show that they're right.", "quantities": [{"quantity": "the wurtzite phase's static permittivity along c", "methods_and_checks": ["DFT, for one domain at 0 K, from structures that the learned potential PET-MAD proposed. Each functional has its own relaxations. Against measurements, the static permittivity of stress-free cells in r²SCAN+rVV10 had errors of +0 to +1% (2 values) in GaN."], "members": [{"member": "Hf", "r²SCAN+rVV10": 15.61, "r²SCAN": 15.18, "PBEsol": 16.31, "LDA": 16.51, "HSE06": 15.17}, {"member": "Zr", "r²SCAN+rVV10": 18.95, "PBEsol": 19.5, "LDA": 17.69}, {"member": "Ti", "r²SCAN+rVV10": 12.66, "r²SCAN": 12.7, "PBEsol": 13.4, "LDA": 12.97, "HSE06": 12.36}, {"member": "Si", "r²SCAN+rVV10": 10.49, "r²SCAN": 10.56, "PBEsol": 11.12, "LDA": 10.71, "HSE06": 10.29}, {"member": "Ge", "r²SCAN+rVV10": 10.81, "r²SCAN": 10.89, "PBEsol": 11.53, "LDA": 11.07, "HSE06": 10.54}], "agreement": {"margin": 0.05, "all methods": {"on_each_member's_sign": {"agree": 5, "disagree": 0}, "on_each_pair's_order": {"agree": 10, "disagree": 0}}, "PBEsol against r²SCAN+rVV10": {"on_each_member's_sign": {"agree": 5, "disagree": 0}, "on_each_pair's_order": {"agree": 10, "disagree": 0}, "mean_difference": 0.668, "mean_absolute_difference_as_percent_of_the_mean_size": 4.9, "mean_absolute_difference_in_changes_between_members_as_percent_of_their_mean_size": 2.2}, "LDA against r²SCAN+rVV10": {"on_each_member's_sign": {"agree": 5, "disagree": 0}, "on_each_pair's_order": {"agree": 10, "disagree": 0}, "mean_difference": 0.086, "mean_absolute_difference_as_percent_of_the_mean_size": 4.3, "mean_absolute_difference_in_changes_between_members_as_percent_of_their_mean_size": 20.3}, "r²SCAN against r²SCAN+rVV10": {"on_each_member's_sign": {"agree": 4, "disagree": 0}, "on_each_pair's_order": {"agree": 6, "disagree": 0}, "mean_difference": -0.06, "mean_absolute_difference_as_percent_of_the_mean_size": 1.3, "mean_absolute_difference_in_changes_between_members_as_percent_of_their_mean_size": 9.1}, "HSE06 against r²SCAN+rVV10": {"on_each_member's_sign": {"agree": 4, "disagree": 0}, "on_each_pair's_order": {"agree": 6, "disagree": 0}, "mean_difference": -0.303, "mean_absolute_difference_as_percent_of_the_mean_size": 2.4, "mean_absolute_difference_in_changes_between_members_as_percent_of_their_mean_size": 4.4}}}, {"quantity": "the wurtzite phase's e33, in C/m²", "methods_and_checks": ["DFT, for one domain at 0 K, from structures that the learned potential PET-MAD proposed. Each functional has its own relaxations. This quantity wasn't checked against measurements in GaN."], "members": [{"member": "Hf", "r²SCAN+rVV10": 1.17, "r²SCAN": 0.93, "PBEsol": 1.13, "LDA": 1.43, "HSE06": 1.01}, {"member": "Zr", "r²SCAN+rVV10": 0.64, "PBEsol": 0.78, "LDA": 0.83}, {"member": "Ti", "r²SCAN+rVV10": 1.08, "r²SCAN": 1.0, "PBEsol": 1.05, "LDA": 1.12, "HSE06": 1.02}, {"member": "Si", "r²SCAN+rVV10": 0.83, "r²SCAN": 0.76, "PBEsol": 0.8, "LDA": 0.86, "HSE06": 0.79}, {"member": "Ge", "r²SCAN+rVV10": 0.79, "r²SCAN": 0.72, "PBEsol": 0.75, "LDA": 0.82, "HSE06": 0.76}], "agreement": {"margin": 0.015, "all methods": {"on_each_member's_sign": {"agree": 5, "disagree": 0}, "on_each_pair's_order": {"agree": 8, "disagree": 2}}, "PBEsol against r²SCAN+rVV10": {"on_each_member's_sign": {"agree": 5, "disagree": 0}, "on_each_pair's_order": {"agree": 9, "disagree": 1}, "mean_difference": 0.0, "mean_absolute_difference_as_percent_of_the_mean_size": 6.2, "mean_absolute_difference_in_changes_between_members_as_percent_of_their_mean_size": 27.4}, "LDA against r²SCAN+rVV10": {"on_each_member's_sign": {"agree": 5, "disagree": 0}, "on_each_pair's_order": {"agree": 9, "disagree": 0, "too_close_to_tell": 1}, "mean_difference": 0.11, "mean_absolute_difference_as_percent_of_the_mean_size": 12.2, "mean_absolute_difference_in_changes_between_members_as_percent_of_their_mean_size": 45.9}, "r²SCAN against r²SCAN+rVV10": {"on_each_member's_sign": {"agree": 4, "disagree": 0}, "on_each_pair's_order": {"agree": 5, "disagree": 1}, "mean_difference": -0.115, "mean_absolute_difference_as_percent_of_the_mean_size": 11.9, "mean_absolute_difference_in_changes_between_members_as_percent_of_their_mean_size": 37.4}, "HSE06 against r²SCAN+rVV10": {"on_each_member's_sign": {"agree": 4, "disagree": 0}, "on_each_pair's_order": {"agree": 5, "disagree": 0, "too_close_to_tell": 1}, "mean_difference": -0.0725, "mean_absolute_difference_as_percent_of_the_mean_size": 7.5, "mean_absolute_difference_in_changes_between_members_as_percent_of_their_mean_size": 29.5}}}, {"quantity": "the wurtzite phase's d33 with its plane clamped, in pm/V", "methods_and_checks": ["DFT, for one domain at 0 K, from structures that the learned potential PET-MAD proposed. Each functional has its own relaxations. This quantity wasn't checked against measurements in GaN."], "members": [{"member": "Hf", "r²SCAN+rVV10": 5.36, "r²SCAN": 4.14, "PBEsol": 5.53, "LDA": 6.97, "HSE06": 4.58}, {"member": "Zr", "r²SCAN+rVV10": 2.25, "PBEsol": 2.85, "LDA": 2.84}, {"member": "Ti", "r²SCAN+rVV10": 3.64, "r²SCAN": 3.39, "PBEsol": 3.76, "LDA": 3.78, "HSE06": 3.39}, {"member": "Si", "r²SCAN+rVV10": 2.2, "r²SCAN": 2.04, "PBEsol": 2.28, "LDA": 2.3, "HSE06": 2.12}, {"member": "Ge", "r²SCAN+rVV10": 2.2, "r²SCAN": 2.04, "PBEsol": 2.25, "LDA": 2.29, "HSE06": 2.14}], "agreement": {"margin": 0.05, "all methods": {"on_each_member's_sign": {"agree": 5, "disagree": 0}, "on_each_pair's_order": {"agree": 7, "disagree": 0, "too_close_to_tell": 3}}, "PBEsol against r²SCAN+rVV10": {"on_each_member's_sign": {"agree": 5, "disagree": 0}, "on_each_pair's_order": {"agree": 7, "disagree": 0, "too_close_to_tell": 3}, "mean_difference": 0.204, "mean_absolute_difference_as_percent_of_the_mean_size": 6.5, "mean_absolute_difference_in_changes_between_members_as_percent_of_their_mean_size": 15.3}, "LDA against r²SCAN+rVV10": {"on_each_member's_sign": {"agree": 5, "disagree": 0}, "on_each_pair's_order": {"agree": 7, "disagree": 0, "too_close_to_tell": 3}, "mean_difference": 0.506, "mean_absolute_difference_as_percent_of_the_mean_size": 16.2, "mean_absolute_difference_in_changes_between_members_as_percent_of_their_mean_size": 45.5}, "r²SCAN against r²SCAN+rVV10": {"on_each_member's_sign": {"agree": 4, "disagree": 0}, "on_each_pair's_order": {"agree": 5, "disagree": 0, "too_close_to_tell": 1}, "mean_difference": -0.448, "mean_absolute_difference_as_percent_of_the_mean_size": 13.4, "mean_absolute_difference_in_changes_between_members_as_percent_of_their_mean_size": 29.9}, "HSE06 against r²SCAN+rVV10": {"on_each_member's_sign": {"agree": 4, "disagree": 0}, "on_each_pair's_order": {"agree": 5, "disagree": 0, "too_close_to_tell": 1}, "mean_difference": -0.293, "mean_absolute_difference_as_percent_of_the_mean_size": 8.7, "mean_absolute_difference_in_changes_between_members_as_percent_of_their_mean_size": 21.3}}}, {"quantity": "the wurtzite phase's thickness coupling kt², in %", "methods_and_checks": ["DFT, for one domain at 0 K, from structures that the learned potential PET-MAD proposed. Each functional has its own relaxations. This quantity wasn't checked against measurements in GaN."], "members": [{"member": "Hf", "r²SCAN+rVV10": 4.4, "r²SCAN": 2.8, "PBEsol": 4.1, "LDA": 6.4, "HSE06": 3.3}, {"member": "Zr", "r²SCAN+rVV10": 0.9, "PBEsol": 1.3, "LDA": 1.5}, {"member": "Ti", "r²SCAN+rVV10": 3.4, "r²SCAN": 2.9, "PBEsol": 3.2, "LDA": 3.5, "HSE06": 3.1}, {"member": "Si", "r²SCAN+rVV10": 1.9, "r²SCAN": 1.6, "PBEsol": 1.8, "LDA": 2.1, "HSE06": 1.8}, {"member": "Ge", "r²SCAN+rVV10": 1.8, "r²SCAN": 1.5, "PBEsol": 1.6, "LDA": 1.9, "HSE06": 1.7}], "agreement": {"margin": 0.15, "all methods": {"on_each_member's_sign": {"agree": 5, "disagree": 0}, "on_each_pair's_order": {"agree": 8, "disagree": 0, "too_close_to_tell": 2}}, "PBEsol against r²SCAN+rVV10": {"on_each_member's_sign": {"agree": 5, "disagree": 0}, "on_each_pair's_order": {"agree": 9, "disagree": 0, "too_close_to_tell": 1}, "mean_difference": -0.08, "mean_absolute_difference_as_percent_of_the_mean_size": 9.7, "mean_absolute_difference_in_changes_between_members_as_percent_of_their_mean_size": 17.4}, "LDA against r²SCAN+rVV10": {"on_each_member's_sign": {"agree": 5, "disagree": 0}, "on_each_pair's_order": {"agree": 9, "disagree": 0, "too_close_to_tell": 1}, "mean_difference": 0.6, "mean_absolute_difference_as_percent_of_the_mean_size": 24.2, "mean_absolute_difference_in_changes_between_members_as_percent_of_their_mean_size": 50.0}, "r²SCAN against r²SCAN+rVV10": {"on_each_member's_sign": {"agree": 4, "disagree": 0}, "on_each_pair's_order": {"agree": 4, "disagree": 0, "too_close_to_tell": 2}, "mean_difference": -0.675, "mean_absolute_difference_as_percent_of_the_mean_size": 23.5, "mean_absolute_difference_in_changes_between_members_as_percent_of_their_mean_size": 44.1}, "HSE06 against r²SCAN+rVV10": {"on_each_member's_sign": {"agree": 4, "disagree": 0}, "on_each_pair's_order": {"agree": 5, "disagree": 0, "too_close_to_tell": 1}, "mean_difference": -0.4, "mean_absolute_difference_as_percent_of_the_mean_size": 13.9, "mean_absolute_difference_in_changes_between_members_as_percent_of_their_mean_size": 34.4}}}, {"quantity": "the wurtzite phase's C33, in GPa", "methods_and_checks": ["DFT, for one domain at 0 K, from structures that the learned potential PET-MAD proposed. Each functional has its own relaxations. Against measurements, the stiffness of stress-free cells in r²SCAN+rVV10 had errors of −2 to +5% (5 values) in GaN."], "members": [{"member": "Hf", "r²SCAN+rVV10": 219.0, "r²SCAN": 226.0, "PBEsol": 204.0, "LDA": 205.0, "HSE06": 220.0}, {"member": "Zr", "r²SCAN+rVV10": 286.0, "PBEsol": 273.0, "LDA": 292.0}, {"member": "Ti", "r²SCAN+rVV10": 297.0, "r²SCAN": 296.0, "PBEsol": 279.0, "LDA": 296.0, "HSE06": 300.0}, {"member": "Si", "r²SCAN+rVV10": 375.0, "r²SCAN": 372.0, "PBEsol": 352.0, "LDA": 375.0, "HSE06": 373.0}, {"member": "Ge", "r²SCAN+rVV10": 357.0, "r²SCAN": 353.0, "PBEsol": 335.0, "LDA": 357.0, "HSE06": 355.0}], "agreement": {"margin": 1.5, "all methods": {"on_each_member's_sign": {"agree": 5, "disagree": 0}, "on_each_pair's_order": {"agree": 10, "disagree": 0}}, "PBEsol against r²SCAN+rVV10": {"on_each_member's_sign": {"agree": 5, "disagree": 0}, "on_each_pair's_order": {"agree": 10, "disagree": 0}, "mean_difference": -18.2, "mean_absolute_difference_as_percent_of_the_mean_size": 5.9, "mean_absolute_difference_in_changes_between_members_as_percent_of_their_mean_size": 7.0}, "LDA against r²SCAN+rVV10": {"on_each_member's_sign": {"agree": 5, "disagree": 0}, "on_each_pair's_order": {"agree": 10, "disagree": 0}, "mean_difference": -1.8, "mean_absolute_difference_as_percent_of_the_mean_size": 1.4, "mean_absolute_difference_in_changes_between_members_as_percent_of_their_mean_size": 10.7}, "r²SCAN against r²SCAN+rVV10": {"on_each_member's_sign": {"agree": 4, "disagree": 0}, "on_each_pair's_order": {"agree": 6, "disagree": 0}, "mean_difference": -0.25, "mean_absolute_difference_as_percent_of_the_mean_size": 1.2, "mean_absolute_difference_in_changes_between_members_as_percent_of_their_mean_size": 6.6}, "HSE06 against r²SCAN+rVV10": {"on_each_member's_sign": {"agree": 4, "disagree": 0}, "on_each_pair's_order": {"agree": 6, "disagree": 0}, "mean_difference": 0.0, "mean_absolute_difference_as_percent_of_the_mean_size": 0.6, "mean_absolute_difference_in_changes_between_members_as_percent_of_their_mean_size": 3.4}}}]}